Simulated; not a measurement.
{"formula": "RbSb", "space_group": "P2_12_12_1", "property": "an insulator's band gap by Slater's half-occupation idea, a semilocal stand-in for GW", "method": {"name": "the DFT-1/2 method, starting from the crystal as relaxed in r²SCAN+rVV10", "program": "VASP 6.6.1; Quantum ESPRESSO 7.5 for the free atoms' tabulated potentials", "run_in": "PBEsol-1/2", "in_general": "Ferreira, Marques and Teles's method (2008) adds to PBEsol the change in an atom's potential on losing half an electron, cut off to give the widest gap. It is self-consistent, without spin–orbit coupling. Against Tran and Blaha's measured gaps (2017), ours average 0.3 eV too wide for 32 semiconductors (at worst 1.0), and too narrow for five wide-gap oxides (0.5), seven wide-gap halides (1.0), and copper(I) oxide and halides (0.9). Quantum ESPRESSO's atomic code gives that change in the potential, and VASP the levels. Our own scripts trim the change, add it to the PAW data, choose the shells and radii, and find the band edges.", "caveats": ["Its base functional and its rule for d shells were kept here partly because the alternatives overshot measured gaps further, and this crystal may have been among those compared."]}, "caution": "Some of these results are doubtful; see the notes after them.", "structure": {"cell": {"a": 7.188, "b": 7.288, "c": 12.781}, "sites": [["Rb", "4a", 0.0909, 0.101, 0.4177], ["Rb", "4a", 0.1756, 0.3388, 0.7844], ["Sb", "4a", 0.0891, 0.554, 0.533], ["Sb", "4a", 0.177, 0.1694, 0.1214]], "relaxed_in": "r²SCAN+rVV10", "starting_structure": "a measured one from the Crystallography Open Database"}, "values": {"band_gap_in_PBEsol-1/2_in_eV": 0.76, "excess_of_the_least_direct_gap_over_the_band_gap_in_PBEsol-1/2_in_eV": 0}, "notes_on_the_results": {"notes": ["Band gap in PBEsol-1/2, by VASP, on the structure that r²SCAN+rVV10 gave: 0.76 eV, direct, at Γ.", "In plain PBEsol, the valence top's projection on the atoms' orbitals is 85% Sb p. A quarter of an electron was taken from Sb 5p, since its atoms are bonded to corrected atoms and share the hole with them.", "The radius was scanned on a coarser k-mesh, where plain PBEsol gives a gap of 0.56 eV. With Sb 5p's potential cut off at 1.91, 2.23 and 2.61 Å, the gap is 0.70, 0.76 and 0.73 eV, so 2.29 Å was taken, at the peak of a curve through those.", "With the correction, the projection is 88% Sb p at the valence top, and 47% Sb p, 25% Rb s and 18% Sb s at the conduction bottom. Both edges have much Sb p in them. The correction lowers all of a shell's orbitals alike, so the method is unreliable for such a gap.", "Band gap in r²SCAN+rVV10 itself, by our DFT code in the ground state: 0.84 eV, direct, at Γ."], "on_the_method": {"caveats": ["With the correction, the projection is 88% Sb p at the valence top, and 47% Sb p, 25% Rb s and 18% Sb s at the conduction bottom. Both edges have much Sb p in them. The correction lowers all of a shell's orbitals alike, so the method is unreliable for such a gap."]}}, "run_times": {"this_calculation": ["VASP, PBEsol-1/2 ground state and band-edge search, with the coarser runs that choose the correction (16 atoms, 36 k-points): 21 min on 16 vCPUs (AMD EPYC)."]}}